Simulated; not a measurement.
{"formula": "EuCu5Al7", "space_group": "Imm2", "property": "magnetic ground state among collinear orders", "method": {"name": "r²SCAN", "program": "dft", "known_error": "On compounds whose moments are Eu's in our tests, it told rightly whether a magnet has a net moment or is an antiferromagnet in 40 of 65, gave a net moment to 25 of the 51 antiferromagnets, and gave moments to all 6 that have no magnetic order. Its competing phases and elements may have used any of our builds. Put on one zero, their energies agreed within 0.13 meV per atom in nine of ten, but about one magnetic run in fifty ended in another state."}, "notes": ["The moments are spins alone, and a site's is that within a sphere whose radius is about 0.4 of its atom's shortest bond.", "r²SCAN puts Eu's filled 4f levels too high, which narrows the gap of a compound of divalent Eu or closes it, and its volume can be 5% too small. It also binds trivalent Eu too weakly, by about 0.6 eV for each Eu atom beyond its usual error, in our test against measurement.", "r²SCAN can choose the wrong magnetic order in a metal."], "caution": "Some of these results are doubtful; see the notes after them.", "values": {"magnetic_order": "antiferromagnetic", "kind_of_order_is_decided_in_this_method": true, "net_moment_μB_per_formula_unit": 0.0, "site_moments_μB": {"Eu": [6.69, -6.69]}, "list_of_orders": [{"order": "the ground state's order (spins opposed in all of the Eu–Eu pairs at 5.08 Å and half at 6.67 Å)", "energy_meV_per_magnetic_atom": -19.0}, {"order": "spins opposed in none of the Eu–Eu pairs at 5.08 Å and all at 6.67 Å", "energy_meV_per_magnetic_atom": -16.6}, {"order": "spins opposed in none of the Eu–Eu pairs at 5.08 Å and half at 6.67 Å", "energy_meV_per_magnetic_atom": -12.1}, {"order": "parallel spins", "energy_meV_per_magnetic_atom": 0}]}, "structure": {"cell": {"a": 5.067, "b": 8.756, "c": 8.7}, "sites": [["Eu", "2a", 0, 0, 0], ["Cu", "2b", 0, 0.5, 0.2712], ["Cu", "8e", 0.2486, 0.252, 0.7494], ["Al", "2a", 0, 0, 0.3509], ["Al", "2a", 0, 0, 0.655], ["Al", "2b", 0, 0.5, 0.7286], ["Al", "4d", 0, 0.2868, 0.4942], ["Al", "4d", 0, 0.349, 0.009]], "relaxed_in": "r²SCAN", "starting_structure": "a guess, made by putting other elements into another crystal's structure, and relaxing or resizing it with learned potentials"}, "ground_state": {"method": "r²SCAN", "program": "dft", "energy_above_hull_meV_per_atom": 0}, "notes_on_the_results": {"notes": ["By their coarse meshes of k-points, the list's energies can be several meV off.", "Spins are opposed in all of the Eu–Eu pairs at 5.07 Å and in half at 6.67 Å. The spins form alternating (110) layers, 4.4 Å apart.", "This is the lowest state found from four collinear starts. The list's distances and energies, per Eu, are from rougher runs with fewer k-points, on the structure relaxed from parallel spins. With the two compared states relaxed and with the full k-points, this state lies 18.7 meV per Eu below parallel spins."]}}